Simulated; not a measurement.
{"film": "amorphous In–Ga oxide (In:Ga = 1:5)", "defect": "one added H", "method": "Plane-wave PAW DFT in VASP 6.6.1, with the potentials In_d, Ga_d_GW, Zn, O and H, at 450 eV, in a periodic amorphous cell of about 72 metal atoms, made self-consistent at the one k-point (¼, ¼, ¼). Each run begins with a rough one in PBEsol, which in a charged cell gives a BRMIX warning, as it starts from neutral atoms. Every run is a single point at a structure that r²SCAN relaxed in our DFT code, in a cell that a learned potential had quenched. A defect's structure is a minimum from a search about one site. It needn't be the lowest there, nor its charge the stable one. The cell has one defect for about 100 O, and a uniform background cancels any charge. Its O are matched to the perfect film's by the least movement, which also names any vacant site, and a distance from the defect is from the nearest of that site and its H. r²SCAN and LAK are meta-GGAs, and HSE06 is a screened hybrid. A quadrupole coupling, as NMR sees it, is C_Q = eQV_zz/h, where V_zz is the largest principal value in size of the electric field gradient at the nucleus, with the atoms at rest and no spin. η is that tensor's asymmetry, from 0 to 1, and near 1 the sign of C_Q means little. Q is 2.85783 for ²H, −25.58 for ¹⁷O, 772 for ¹¹⁵In, 107 for ⁷¹Ga and 122 for ⁶⁷Zn, in mb (Pyykkö, Mol. Phys. 116, 1328, 2018), the last good to 8%. The cores are frozen, so their polarisation is left out. The atoms described are any H, any hydroxyl's O, the nearest metal to any H on metal and, where electrons are trapped, the nearby metal or pair of metals whose spheres gain most s electrons in r²SCAN. Beside an H, those must also match the metals that hold the electrons in our DFT code. If that leaves no O or no metal, the most changed one is added, which is that within 4 Å whose 1s level the defect moves most, up or down. In, Ga and Zn count as bonded to O within 2.65, 2.35 and 2.5 Å, and to H within 2.45, 2.2 and 2.25, and H to O within 1.3.", "film's_making": "The film is modelled by 8 cubic, periodic and stoichiometric cells of 180 atoms, with no surface and no hydrogen of their own. A learned potential cooled each from a melt, at 10 K/ps from 1,900 to 700 K, at no pressure. r²SCAN relaxed the cells to zero pressure, though a cube keeps a shear stress of about 1 GPa, and aged them: it put a vacancy (neutral, and +2) or a proton at each O, or a hydride beside each metal atom, relaxed, undid that and relaxed again, and kept any form that was over 0.04 eV lower with no O–O or metal–metal bond. A wider search can still find lower ones. A sputtered or ALD film isn't made so, and its structure may differ.", "known_errors": "Against PySCF's r²SCAN with all electrons in 11 small molecules, the gradients at In, Ga and Zn were on average 10 to 12% too small with the usual potentials, and 2 to 4% with semicore ones, which free the next s and p shells. With either they were about 4% too small at O, and 3% too large at H. In four cells of amorphous InGaZnO₄, semicore potentials raised In's by 10%, Ga's by 9% and Zn's by 4%. No value here is corrected for that. In five defects' cells with the usual potentials, a cutoff of 600 eV or four k-points moved an element's in r²SCAN by under 1% on average. No larger cell was tried, and no second code has repeated a film.", "lab_check": "Against seven measured couplings of Zn, Ga and O in crystalline oxides and hydroxides, r²SCAN's median miss was 20%, which misses our bar of 15%, LAK's 20% and HSE06's 18%. r²SCAN's were 20 to 26% too small at three Ga, 43% at the one Zn, and up to 17% too large at three O. With semicore potentials, which we tried afterwards, its median miss was 18%. We found none at In or H, or in a film.", "series": "Quadrupole couplings: added H atoms in amorphous In–Ga oxide (In:Ga = 1:5)", "cell": {"name": "cell 1, site 81", "atoms_with_no_defect": "In12 Ga60 O108", "side_Å": 12.97, "film's_density_g/cm³": 5.5}, "charge": "+1", "hydrogen_is": "a hydroxyl", "atoms_within_4_Å_of_the_defect_or_described_below,_by_their_numbers_in_this_cell,_xyz_in_Å": "H 180: 0.00 0.00 0.00; O 154: -0.36 -0.09 0.91; O 160: 1.37 -1.33 -0.71; O 174: -1.29 1.51 -1.28; In 9: 0.29 -2.26 0.86; Ga 28: 1.05 0.87 2.08; In 8: -1.85 1.58 0.85; O 116: 2.49 0.75 0.68; O 83: 0.09 2.41 1.39; Ga 42: 0.25 2.28 -1.97; O 103: 1.86 -1.46 2.08; O 78: -2.58 -1.46 -1.08; O 153: 1.73 1.29 -2.32; Ga 41: 3.10 -1.19 0.47; Ga 31: 3.06 1.07 -1.10; Ga 14: 1.53 -2.13 -2.34; O 91: -0.98 -2.21 2.56; O 146: -0.85 -3.42 -0.43; O 107: 0.23 0.27 3.70; Ga 66: -2.00 -1.77 -2.79; O 124: -0.26 -2.25 -3.14; Ga 62: -1.40 -0.71 3.57; O 145: -2.47 0.70 2.93; O 178: -3.82 0.73 0.60; Ga 22: -2.34 1.40 -2.85", "nuclei": [{"nucleus": "²H of atom 180", "is": "a hydroxyl's H", "neighbours_(and_how_many_O_each_metal_has)": "nearest O at 0.978 and 2.04 Å; its O has Ga at 2.07 Å (5 O), In at 2.24 Å (6 O), In at 2.26 Å (6 O)", "C_Q_MHz": {"r²SCAN": 0.259, "LAK": 0.258, "HSE06": 0.261}, "η": {"r²SCAN": 0.04, "LAK": 0.04, "HSE06": 0.04}}, {"nucleus": "¹⁷O of atom 154", "is": "a hydroxyl's O", "neighbours_(and_how_many_O_each_metal_has)": "Ga at 2.07 Å (5 O), In at 2.24 Å (6 O), In at 2.26 Å (6 O); H at 0.978 Å", "from_the_defect_Å": 0.98, "in_the_perfect_film": "Ga at 1.95 Å (5 O), In at 2.08 Å (5 O), In at 2.09 Å (6 O), Ga at 2.27 Å (5 O)", "moved_from_there_Å": 0.48, "in_the_perfect_film_in_r²SCAN": {"C_Q_MHz": 3.26, "η": 0.41}, "C_Q_MHz": {"r²SCAN": -5.28, "LAK": -5.58, "HSE06": -5.24}, "η": {"r²SCAN": 0.23, "LAK": 0.19, "HSE06": 0.25}}, {"nucleus": "¹¹⁵In of atom 9", "is": "the most changed metal within 4 Å", "neighbours": "O at 2.07, 2.12, 2.13, 2.14, 2.26 and 2.64 Å; nearest metal Ga at 3.03 Å", "from_the_defect_Å": 2.43, "in_the_perfect_film": "O at 2.08, 2.08, 2.08, 2.16 and 2.20 Å; nearest metal Ga at 3.05 Å", "moved_from_there_Å": 0.42, "in_the_perfect_film_in_r²SCAN": {"C_Q_MHz": 322, "η": 0.25}, "C_Q_MHz": {"r²SCAN": 357, "LAK": 355, "HSE06": 377}, "η": {"r²SCAN": 0.24, "LAK": 0.24, "HSE06": 0.25}}], "other_atoms_within_4_Å": {"columns": "the atom (and its neighbours), its distance from the defect in Å, C_Q in MHz in the perfect film in r²SCAN, the same here in r²SCAN, LAK and HSE06, and η here in r²SCAN", "rows": ["O 160 (InGa2) 2.04 4.77 -4.27 -4.05 -4.43 0.86", "O 174 (InGa2) 2.36 5.63 5.43 5.03 5.68 0.11", "Ga 28 (5 O) 2.49 19.6 17.0 17.2 17.4 0.07", "In 8 (6 O) 2.57 -167 160 158 168 0.29", "O 116 (Ga4) 2.69 -3.24 -3.30 -3.15 -3.42 0.43", "O 83 (InGa2) 2.78 3.96 4.62 4.34 4.82 0.73", "Ga 42 (4 O) 3.02 23.6 23.0 23.0 23.8 0.57", "O 103 (InGa2) 3.15 -4.47 -3.97 -3.80 -4.08 0.74", "O 78 (InGa2) 3.16 3.76 4.04 3.73 4.22 0.34", "O 153 (Ga3) 3.17 6.26 6.12 5.75 6.30 0.13", "Ga 41 (6 O) 3.35 -9.7 -10.9 -10.9 -11.2 0.55", "Ga 31 (4 O) 3.42 -15.1 16.0 16.0 16.5 0.85", "Ga 14 (5 O) 3.52 13.4 -12.3 -12.5 -13.0 0.81", "O 91 (InGa2) 3.52 5.18 5.78 5.41 6.02 0.11", "O 146 (In2Ga) 3.55 5.76 5.43 5.07 5.65 0.43", "O 107 (Ga3) 3.72 -2.93 3.90 3.63 4.10 0.88", "Ga 66 (4 O) 3.86 -12.7 -13.7 -13.5 -14.1 0.41", "O 124 (Ga3) 3.87 6.14 6.10 5.76 6.29 0.33", "Ga 62 (4 O, was 5 O) 3.90 13.7 16.0 16.2 16.5 0.88", "O 145 (In2Ga2) 3.90 3.99 2.71 2.61 2.81 0.19", "O 178 (In2Ga2) 3.94 -1.52 -1.66 -1.52 -1.80 0.55", "Ga 22 (4 O) 3.95 -3.6 -3.1 -3.1 -3.1 0.94"]}, "run_times": ["r²SCAN ground state, with core levels and field gradients, in VASP, 2 runs (180 to 181 atoms): 590 to 608 s each on 16 vCPUs (AMD EPYC, Intel Xeon).", "LAK ground state, with core levels and field gradients, in VASP (181 atoms): 657 s on 16 vCPUs (AMD EPYC).", "HSE06 ground state, with core levels and field gradients, in VASP (181 atoms): 3,033 s on 16 vCPUs (Intel Xeon)."]}